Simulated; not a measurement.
{"formula": "CoPdTeO6", "space_group": "P-31c", "property": "orbital make-up of the electronic states", "method": {"name": "r²SCAN+U (U = 2.3 eV on Co), with Löwdin's projections of the states", "program": "our DFT code", "known_error": "In our tests on eleven compounds of Cr to Ni, VASP's U, which acts on other orbitals than our DFT code's, gave the d states 1 to 9 points more of the valence edge, in one made the lowest empty state another band's, and moved the d states' centre up by up to 0.4 eV and the anion's p down by up to 0.6 in the five where those were compared, while another choice of orbitals often changes a share by 10 to 60% of itself."}, "notes": ["Our DFT code projects the states on free atoms' orbitals, made orthogonal by Löwdin's method, and our own script averages over energy, so counts and shares are approximate.", "A shell's centre is the mean energy of the middle 80% of its filled states, over all its element's atoms, and its marks are the means around their 10% and 90% points. Its count includes its share of the bonds, so a formally empty shell has one too.", "What a shell has below the lowest energy that is counted, as in the 2s bands of N, O and F, is left out, so its count can be short.", "Energies are from the valence-band top, and states are counted down to −12 eV, or −17 for Te 5s. A shell may have gaps between its marks, so its centre is a mean and needn't be a level. Weight in a distant band can pull a mark far out, and the centre too.", "The U lowers the filled states of the shell that it acts on and raises the empty ones, so these figures depend on its size.", "The shares of the highest filled and the lowest empty state are means over any states that are degenerate with them. Those within 0.3 eV can differ, since a flatter band nearby can outweigh that state.", "The rest of the states lies in shells that aren't named, such as most elements' outer s, or in no orbital, as between the atoms. Most metals' empty p shells aren't projected on, so their neighbours' counts and shares take in part of that weight.", "These states are calculated without spin–orbit coupling, which would split Te 5p.", "The remaining notes are on the crystal's structure and ground state.", "In our tests on oxides, the gap in r²SCAN with a U missed measured ones by 0.5 eV on average, and was about as often too wide as too narrow.", "r²SCAN+U can choose the wrong magnetic order, or give one to a crystal that really has none."], "caution": "The crystal's structure or ground state is in some doubt; see the notes after the results.", "values": {"filled_shells": {"Co 3d": {"electrons_per_atom": 7.1, "centre_eV": -2.65, "lower_mark_eV": -5.2, "upper_mark_eV": -0.6}, "Pd 4d": {"electrons_per_atom": 7.9, "centre_eV": -3.94, "lower_mark_eV": -6.7, "upper_mark_eV": -0.9}, "Te 5s": {"electrons_per_atom": 0.7, "centre_eV": -9.89, "lower_mark_eV": -10.3, "upper_mark_eV": -5.7}, "Te 5p": {"electrons_per_atom": 1.2, "centre_eV": -6.0, "lower_mark_eV": -7.1, "upper_mark_eV": -2.7}, "O 2p": {"electrons_per_atom": 5.0, "centre_eV": -3.3, "lower_mark_eV": -6.6, "upper_mark_eV": -0.8}}, "shares_within_0.3_eV_of_the_valence_band_top_percent": {"O 2p": 62, "Co 3d": 22, "Pd 4d": 14, "the rest": 1}, "shares_within_0.3_eV_of_the_conduction_band_bottom_percent": {"O 2p": 44, "Pd 4d": 42, "Co 3d": 3, "Te 5p": 2, "Te 5s": 1, "the rest": 9}, "shares_of_the_highest_filled_state_percent": {"O 2p": 66, "Co 3d": 19, "Pd 4d": 14, "the rest": 1}, "shares_of_the_lowest_empty_state_percent": {"Pd 4d": 42, "O 2p": 42, "Te 5p": 3, "Te 5s": 1, "the rest": 11}}, "structure": {"cell": {"a": 5.092, "c": 8.917}, "sites": [["Co", "2b", 0, 0, 0], ["Pd", "2c", "1/3", "2/3", 0.25], ["Te", "2d", "2/3", "1/3", 0.25], ["O", "12i", 0.0085, 0.3541, 0.6314]], "relaxed_in": "r²SCAN+U (U = 2.3 eV on Co)", "starting_structure": "a calculated one from the Alexandria database"}, "ground_state": {"method": "r²SCAN+U", "program": "our DFT code", "energy_above_hull_meV_per_atom": 0, "magnetic_order": "antiferromagnetic"}, "notes_on_the_results": {"notes": ["The remaining notes are on the crystal's structure and ground state.", "The electrons with a U may settle in several states, and this is the lowest that a search found in this cell."]}, "run_times": {"this_property": ["Our DFT code, r²SCAN+U single point with density of states (18 atoms, 108 k-points, 1,183-point k-mesh for the density of states, spin-polarised): 66 s on 16 vCPUs (AMD EPYC)."]}}